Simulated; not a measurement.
{"formula": "LiEu2Si3", "space_group": "C2/m", "property": "electric field gradients and quadrupole couplings", "method": {"name": "r²SCAN", "program": "dft", "known_error": "In our tests on 74 crystals, none a known magnet or with a U, 83 quadrupole couplings lay typically 10% from the measured ones, but small ones can be far off, and in four salts with nearly degenerate d orbitals Fe's Mössbauer splittings were mostly 1.6 to 3 times too large."}, "notes": ["The gradients are for atoms at rest. Vzz is the tensor's principal value of largest size. A coupling is the size of eQVzz/h, for the isotope's tabulated quadrupole moment Q (Stone, IAEA, INDC(NDS)-0833, 2021). A site's number counts its element's sites in the structure's order.", "Spin–orbit coupling is left out, which can move the gradients at and beside Eu. In our tests it moved some heavy elements' by next to nothing, and Bi's in Bi₂Se₃ by over half.", "We haven't compared a gradient at Eu with measurement, so the known error doesn't cover it.", "The gradients are those of the magnetic state, whose order, uneven filling of the orbitals or slight distortion can give a site a gradient or an asymmetry that the structure's symmetry forbids. Where it makes a site's atoms differ, the largest is given. An NQR line leaves out the hyperfine field of that order, which would split it.", "The remaining notes are on the crystal's structure and ground state.", "r²SCAN puts Eu's filled 4f levels too high, which narrows the gap of a compound of divalent Eu or closes it, and its volume can be 5% too small.", "r²SCAN can choose the wrong magnetic order in a metal."], "caution": "Some of these results are doubtful; see the notes after them.", "values": {"sites": {"Li": {"Vzz_1e21_V_per_m2": 0.21, "asymmetry": 0.03, "Vzz_axis": "along c", "isotope": "7Li", "quadrupole_coupling_size_MHz": 0.204, "highest_NQR_line_MHz": 0.102}, "Eu1": {"Vzz_1e21_V_per_m2": 3.07, "asymmetry": 0.94, "isotope": "151Eu", "quadrupole_coupling_size_MHz": 67.1, "highest_NQR_line_MHz": 17.9}, "Eu2": {"Vzz_1e21_V_per_m2": 4.73, "asymmetry": 0.71, "isotope": "151Eu", "quadrupole_coupling_size_MHz": 103, "highest_NQR_line_MHz": 28.7}, "Si1": {"Vzz_1e21_V_per_m2": 2.13, "asymmetry": 0.27}, "Si2": {"Vzz_1e21_V_per_m2": -1.61, "asymmetry": 0.93}, "Si3": {"Vzz_1e21_V_per_m2": 2.63, "asymmetry": 0.4}}}, "structure": {"cell": {"a": 15.327, "b": 4.505, "c": 7.788, "beta": 104.73}, "sites": [["Li", "4i", 0.2134, 0, 0.2705], ["Eu", "4i", 0.3771, 0, 0.0635], ["Eu", "4i", 0.3872, 0, 0.5692], ["Si", "4i", 0.044, 0, 0.1467], ["Si", "4i", 0.0462, 0, 0.6488], ["Si", "4i", 0.2037, 0, 0.7141]], "relaxed_in": "r²SCAN", "starting_structure": "a calculated one from the Materials Project"}, "ground_state": {"method": "r²SCAN", "program": "dft", "energy_above_hull_meV_per_atom": 0, "magnetic_order": "antiferromagnetic"}, "notes_on_the_results": {"notes": ["At Eu1, Eu2, Si1, Si2 and Si3, a coarser mesh of k-points may change the gradient by up to a quarter, or by 0.04 × 10²¹ V/m² where it is small.", "Where the asymmetry is near 1, Vzz's sign and axis say little."]}, "run_times": {"this_property": ["r²SCAN single point with electric field gradients, 2 runs (24 atoms, spin-polarised): 58 s (196 k-points) and 1.7 min (378 k-points) on 16 vCPUs (AMD EPYC)."]}}